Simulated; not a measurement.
{"formula": "Dy6CrSi2S14", "space_group": "P1", "property": "electric field gradients and quadrupole couplings", "method": {"name": "r²SCAN", "program": "our DFT code", "known_error": "In our tests on 74 crystals, none a known magnet or with a U, 83 quadrupole couplings lay typically 10% from the measured ones, but small ones can be far off, and in four salts with nearly degenerate d orbitals Fe's Mössbauer splittings were mostly 1.6 to 3 times too large."}, "notes": ["The gradients are for atoms at rest. Vzz is the tensor's principal value of largest size. A coupling is the size of eQVzz/h, for the isotope's tabulated quadrupole moment Q (Stone, IAEA, INDC(NDS)-0833, 2021). A site's number counts its element's sites in the structure's order.", "The gradients are those of the magnetic state, whose order, uneven filling of the orbitals or slight distortion can give a site a gradient or an asymmetry that the structure's symmetry forbids. Where it makes a site's atoms differ, the largest is given. An NQR line leaves out the hyperfine field of that order, which would split it.", "Any hyperfine field from the 4f moments of Dy is left out.", "The remaining notes are on the crystal's structure and ground state.", "Dy is calculated as trivalent, with its 4f electrons held in the core, so their moment and levels are left out. Its PAW file is pslibrary's, regenerated with an added f projector that was set by agreement with VASP.", "r²SCAN can choose the wrong magnetic order, or give one to a crystal that really has none."], "caution": "Some of these results are doubtful; see the notes after them.", "values": {"sites": {"Dy1": {"Vzz_1e21_V_per_m2": null}, "Dy2": {"Vzz_1e21_V_per_m2": null}, "Dy3": {"Vzz_1e21_V_per_m2": null}, "Dy4": {"Vzz_1e21_V_per_m2": null}, "Dy5": {"Vzz_1e21_V_per_m2": null}, "Dy6": {"Vzz_1e21_V_per_m2": null}, "Cr": {"Vzz_1e21_V_per_m2": -6.26, "asymmetry": 0.16, "isotope": "53Cr", "quadrupole_coupling_size_MHz": 22.7, "highest_NQR_line_MHz": 11.4}, "Si1": {"Vzz_1e21_V_per_m2": -0.98, "asymmetry": 0.28}, "Si2": {"Vzz_1e21_V_per_m2": -0.84, "asymmetry": 0.11}, "S1": {"Vzz_1e21_V_per_m2": 3.53, "asymmetry": 0.55, "Vzz_axis": "at 21° to its shortest bond (to Cr)", "isotope": "33S", "quadrupole_coupling_size_MHz": 5.92, "highest_NQR_line_MHz": 3.1}, "S2": {"Vzz_1e21_V_per_m2": 3.65, "asymmetry": 0.9, "Vzz_axis": "at 23° to its shortest bond (to Cr)", "isotope": "33S", "quadrupole_coupling_size_MHz": 6.12, "highest_NQR_line_MHz": 3.45}, "S3": {"Vzz_1e21_V_per_m2": 3.03, "asymmetry": 0.8, "Vzz_axis": "at 38° to its shortest bond (to Cr)", "isotope": "33S", "quadrupole_coupling_size_MHz": 5.09, "highest_NQR_line_MHz": 2.8}, "S4": {"Vzz_1e21_V_per_m2": 9.66, "asymmetry": 0.18, "Vzz_axis": "towards a neighbouring Si", "isotope": "33S", "quadrupole_coupling_size_MHz": 16.2, "highest_NQR_line_MHz": 8.15}, "S5": {"Vzz_1e21_V_per_m2": 9.86, "asymmetry": 0.17, "Vzz_axis": "towards a neighbouring Si", "isotope": "33S", "quadrupole_coupling_size_MHz": 16.5, "highest_NQR_line_MHz": 8.31}, "S6": {"Vzz_1e21_V_per_m2": 9.64, "asymmetry": 0.22, "Vzz_axis": "towards a neighbouring Si", "isotope": "33S", "quadrupole_coupling_size_MHz": 16.2, "highest_NQR_line_MHz": 8.15}, "S7": {"Vzz_1e21_V_per_m2": 9.08, "asymmetry": 0.08, "Vzz_axis": "along a (towards a neighbouring Si)", "isotope": "33S", "quadrupole_coupling_size_MHz": 15.2, "highest_NQR_line_MHz": 7.62}, "S8": {"Vzz_1e21_V_per_m2": 2.6, "asymmetry": 0.82, "Vzz_axis": "at 43° to its shortest bond (to Cr)", "isotope": "33S", "quadrupole_coupling_size_MHz": 4.37, "highest_NQR_line_MHz": 2.41}, "S9": {"Vzz_1e21_V_per_m2": 2.69, "asymmetry": 0.48, "Vzz_axis": "at 14° to its shortest bond (to Cr)", "isotope": "33S", "quadrupole_coupling_size_MHz": 4.51, "highest_NQR_line_MHz": 2.34}, "S10": {"Vzz_1e21_V_per_m2": -3.13, "asymmetry": 0.8, "Vzz_axis": "at 80° to its shortest bond (to Cr)", "isotope": "33S", "quadrupole_coupling_size_MHz": 5.25, "highest_NQR_line_MHz": 2.89}, "S11": {"Vzz_1e21_V_per_m2": 9.63, "asymmetry": 0.13, "Vzz_axis": "towards a neighbouring Si", "isotope": "33S", "quadrupole_coupling_size_MHz": 16.2, "highest_NQR_line_MHz": 8.1}, "S12": {"Vzz_1e21_V_per_m2": 9.7, "asymmetry": 0.14, "Vzz_axis": "towards a neighbouring Si", "isotope": "33S", "quadrupole_coupling_size_MHz": 16.3, "highest_NQR_line_MHz": 8.17}, "S13": {"Vzz_1e21_V_per_m2": 9.87, "asymmetry": 0.15, "Vzz_axis": "towards a neighbouring Si", "isotope": "33S", "quadrupole_coupling_size_MHz": 16.6, "highest_NQR_line_MHz": 8.31}, "S14": {"Vzz_1e21_V_per_m2": 9.36, "asymmetry": 0.05, "Vzz_axis": "along a (towards a neighbouring Si)", "isotope": "33S", "quadrupole_coupling_size_MHz": 15.7, "highest_NQR_line_MHz": 7.85}}}, "structure": {"cell": {"a": 5.67, "b": 9.745, "c": 9.84, "alpha": 60.59, "beta": 89.61, "gamma": 89.99}, "sites": [["Dy", "1a", 0, 0, 0], ["Dy", "1a", 0.0014, 0.5146, 0.9041], ["Dy", "1a", 0.4952, 0.7447, 0.546], ["Dy", "1a", 0.496, 0.6438, 0.1338], ["Dy", "1a", 0.4985, 0.2271, 0.6424], ["Dy", "1a", 0.9977, 0.1033, 0.4094], ["Cr", "1a", 0.7809, 0.8728, 0.7694], ["Si", "1a", 0.4149, 0.2038, 0.1046], ["Si", "1a", 0.9078, 0.5402, 0.4394], ["S", "1a", 0.0139, 0.1168, 0.6829], ["S", "1a", 0.0161, 0.7848, 0.616], ["S", "1a", 0.0319, 0.7082, 0.032], ["S", "1a", 0.2655, 0.3524, 0.1841], ["S", "1a", 0.2649, 0.9759, 0.2474], ["S", "1a", 0.2684, 0.2868, 0.8782], ["S", "1a", 0.2776, 0.5372, 0.443], ["S", "1a", 0.5298, 0.0356, 0.5125], ["S", "1a", 0.546, 0.962, 0.9243], ["S", "1a", 0.5469, 0.6301, 0.8644], ["S", "1a", 0.7591, 0.4573, 0.6659], ["S", "1a", 0.7603, 0.3936, 0.3573], ["S", "1a", 0.7597, 0.768, 0.2971], ["S", "1a", 0.7845, 0.2068, 0.1027]], "relaxed_in": "r²SCAN", "starting_structure": "a guess, made by putting other elements into another crystal's structure, and relaxing or resizing it with learned potentials"}, "ground_state": {"method": "r²SCAN", "program": "our DFT code", "energy_above_hull_meV_per_atom": 0, "magnetic_order_without_4f_moments": "antiferromagnetic"}, "notes_on_the_results": {"notes": ["In 10²¹ V/m², Vzz comes out as −13.3 (asymmetry 0.61) at Dy1, −13.1 (asymmetry 0.87) at Dy2, −11.2 (asymmetry 0.69) at Dy3, −11.1 (asymmetry 0.65) at Dy4, +10.7 (asymmetry 0.81) at Dy5 and −11.6 (asymmetry 0.73) at Dy6. That isn't given as a value, since the 4f electrons are frozen as a round shell, which leaves out their own gradient.", "By Löwdin's projections, S12's p orbital along the axis of Vzz holds 1.37 electrons, and the two across it 1.65 each on average; S13's p orbital along the axis of Vzz holds 1.37 electrons, and the two across it 1.65 each on average; S5's p orbital along the axis of Vzz holds 1.37 electrons, and the two across it 1.66 each on average. These counts move charge from anions to cations, so they compare only between sites with like neighbours, and to about 0.03 electron. In our tests such counts followed large changes of a gradient, but not always those of about 10%.", "Where the asymmetry is near 1, Vzz's sign and axis say little.", "The remaining notes are on the crystal's structure and ground state.", "The crystal's relaxation began in space group P3 with 23 atoms in the primitive cell, and didn't keep that symmetry.", "Without a U, the gap in r²SCAN of a compound with moments on an open d shell can be several times too narrow."]}, "run_times": {"this_property": ["Our DFT code, r²SCAN single point with electric field gradients (46 atoms, 48 k-points, spin-polarised): 2.7 min on 16 vCPUs (Intel Xeon).", "Our DFT code, r²SCAN single point (46 atoms, 48 k-points, spin-polarised): 3.4 min on 16 vCPUs (Intel Xeon).", "Together these used 96 vCPU-minutes."]}}